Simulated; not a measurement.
{"fragment": "(CH3)2NNH2", "formula": "C2H8N2", "covered_by": "(Cp)*, 4 in the cell, or 2.3 a nm²", "abbreviations": {"Cp": "cyclopentadienyl, C5H5"}, "face": "Mo(110)", "about": "Part of a network of reactions for the thermal atomic layer deposition of Mo on itself. The slab was cut from the crystal at rev-vdW-DF2's lattice (a = 3.149 Å), and is 6.7 Å thick, with its lowest 50% of atoms held. In rev-vdW-DF2's tests of this slab with Cl, CO and an adatom, a finer k-mesh than the energies' moved an energy of adsorption by up to 0.03 eV (1.5%), a wider cell (where the site was the same) by 0.02 eV (0.8%), and more held layers by 0.02 eV (0.9%), where the percentages are of those energies' mean size. ", "method": "Plane-wave PAW DFT in our DFT code. rev-vdW-DF2 made the structures and vibrations, from starts that learned potentials proposed, and r²SCAN+rVV10, optB88-vdW and RPBE are single points on those structures. optB88-vdW is close kin to rev-vdW-DF2, so their agreement shows little. RPBE has no dispersion, so it binds large fragments too weakly, to the slab and to each other. A star marks what is adsorbed. Energies are electronic, with no zero-point energy unless they say so. PET-MAD ran with D3 dispersion. The slab is Mo100, with its lowest 50 atoms held, in a cell of 1.75 nm² by 25 Å, with a dipole correction. Its k-mesh is 2×2 shifted for structures and 3×3 for energies, which are extrapolated from a Gaussian smearing of 0.2 eV. Each energy had a search for lower electronic states. rev-vdW-DF2's also tested for a magnet, and the other methods have spin only where it found one. In a bond or a structure the slab's atoms are marked (s) and the layer's (l), and z is from the slab's highest atom under the layer alone. Atoms count as bonded within 1.22 times the sum of their covalent radii plus 0.1 Å, and hollows of different stacking aren't told apart. Wavenumbers are with the slab held still, so by the reduced mass the stretch of a bond to one of its atoms is too low, by up to about half where that atom is much the lighter. The layer is held still too, so the stretch of a heavy atom's bond to one of its light atoms can be several times too low. The layer's copies are spectators, and whatever the equation names is added to them. Every structure has that same count, which stay whole on the slab but are arranged anew, and its energy is taken against the layer alone, as its own search arranged it, which needn't be the lowest way. What is added can squeeze the spectators into the rest of a small cell, which can cost more than on a wide face at this coverage. Only a metal atom that is added, bare or in a complex, may bond to spectators, and not if one of its ligands is their like. Any other bond to one counts as another species, and so as another step. Whether such a layer would form, or last at a process's temperature, isn't tested here.", "the_layer_alone_in_rev-vdW-DF2": {"copies_by_their_bonds": {"C to 1 Mo; C to 2 Mo (×4)": 4}}, "known_errors": ["Against 9 binding energies of H, O and small molecules on Ru, Rh and Ir, derived from measurements, the mean absolute error was 0.33 eV (29% of the mean size) in rev-vdW-DF2, 0.49 (43%) in r²SCAN+rVV10, 0.33 (29%) in optB88-vdW and 0.29 (25%) in RPBE. In rev-vdW-DF2, all of them were too strong. RPBE's error is mostly that of NH₃ and two alkanes, which it binds too weakly or not at all. In rev-vdW-DF2, 7 differences between them of over 0.2 eV (0.61 on average) were 25% off, and 100% had the right sign. So rev-vdW-DF2 missed our pass mark (0.2 eV and 25%, with differences under 50% off and 85% right in sign). Trends between faces are barely tested. No measured case had a halogen, a precursor or a large ligand, or was on Mo or a compound.", "That check is of clean faces. Among spectators only two values were checked, water's binding among O on Ru and CO's barrier to burning among O on Rh (with 0.44 of a layer, against the measured 0.5), and the mean absolute error was 0.18 eV (20% of the mean size) in rev-vdW-DF2, 0.33 (37%) in r²SCAN+rVV10, 0.18 (21%) in optB88-vdW and 0.27 (30%) in RPBE. These are too few for a pass.", "A lower arrangement may exist. A fragment that is no step's reactant has seldom had such a start.", "Of 161 random states and tops on covered faces, a search twice as long from another seed found one lower by over 0.1 eV for 29 (18%), by 1.12 eV at most, and only a higher one for 25. It found one for 1 of the 2 that had none.", "In 14 random cases with no spin in the narrower cells, VASP's r²SCAN+rVV10 gave the saddles' heights over their two ends within 0.008 eV of this program's on average (1.0% of their mean size), and 0.04 eV at worst."], "search": "The learned potential PET-MAD relaxed 73 starts, and then 32 changes to the lowest. Another learned potential relaxed the lowest again. DFT relaxed 4 of the proposed structures.", "reaction": "(CH3)2NNH2(g) → (CH3)2NNH2*", "its_energy_eV": {"covered": {"rev-vdW-DF2": -1.11, "r²SCAN+rVV10": -1.25, "optB88-vdW": -1.22, "RPBE": 0.43, "range": "1.68 eV, 168% of their mean size (0.14 eV without RPBE)", "signs": "differ, but only by RPBE's"}, "clean": {"rev-vdW-DF2": -1.78, "r²SCAN+rVV10": -1.97, "optB88-vdW": -1.8, "RPBE": -0.61}}, "rise_from_the_clean_face_eV": {"rev-vdW-DF2": 0.67, "r²SCAN+rVV10": 0.72, "optB88-vdW": 0.58, "RPBE": 1.05, "range": "0.47 eV, 62% of their mean size (0.14 eV without RPBE)", "signs": "agree"}, "in_rev-vdW-DF2": {"bonded": "N to 1 Mo (×2)", "bonded_on_the_clean_face": "N to 1 Mo (×2)", "bonds_to_the_slab_Å": {"N5–Mo(s)": [2.55], "N10–Mo(s)": [2.28]}, "own_bonds_Å": {"C1–N5": 1.48, "N5–C6": 1.47, "N5–N10": 1.46}, "bader_charge_e": 0.01, "bader_charges_e": {"C1": 0.28, "N5": -0.67, "C6": 0.28, "N10": -0.73}, "work_function_eV": {"the_layer_alone": 3.47, "with_it": 3.15}, "wavenumbers_cm-1": "80 110 130 158 200 262 282 328 397 425 497 530 798 935 979 1051 1072 1110 1165 1199 1285 1369 1390 1414 1418 1434 1437 1523 2857 2877 2914 2956 3029 3078 3177 3256", "to_the_nearest_spectators_Å": ["H11–H(l) 1.88", "H4–H(l) 1.93", "H8–H(l) 2.63"], "structure_Å": "C1 0.00 0.00 3.27; H2 -0.90 -0.35 2.73; H3 0.13 -0.56 4.22; H4 -0.12 1.07 3.48; N5 1.17 -0.19 2.39; C6 2.41 0.22 3.08; H7 2.50 -0.33 4.04; H8 3.27 -0.02 2.44; H9 2.37 1.29 3.28; N10 1.32 -1.62 2.11; H11 1.88 -2.06 2.86; H12 0.38 -2.05 2.14; Mo(s) 0.95 0.51 -0.05; Mo(s) 1.91 -2.06 -0.05; H(l) 2.66 -3.76 2.70; H(l) 0.86 2.41 2.50; H(l) 5.48 1.40 2.55"}, "notes": ["Some of the clean face's values are from a cell of another width."], "run_times": ["a search for a fragment's layers with the learned potential PET-MAD (190 atoms): 2,971 s on 16 vCPUs (AMD EPYC).", "anneals by molecular dynamics, and relaxations with a learned potential, and not DFT (140 atoms): 164 s on one shared H100.", "relaxations with a learned potential, and not DFT, 2 runs (140 to 152 atoms): 1 to 3 s each on one shared H100.", "rev-vdW-DF2 relaxation of a slab in our DFT code, 8 runs (140 to 152 atoms): 162 to 936 s each on 16 vCPUs (AMD EPYC, Intel Xeon).", "rev-vdW-DF2 single point on a slab in our DFT code, with a search for lower electronic states, 3 runs (140 to 152 atoms): 88 to 673 s each on 16 vCPUs (AMD EPYC).", "a search for a fragment's poses with the learned potential PET-MAD (112 atoms): 461 s on 16 vCPUs (AMD EPYC).", "a search for a fragment's poses among spectators with the learned potential PET-MAD (152 atoms): 526 s on 16 vCPUs (AMD EPYC).", "r²SCAN+rVV10 single point on a slab in our DFT code, with a search for lower electronic states, 2 runs (140 to 152 atoms): 330 to 617 s each on 16 vCPUs (AMD EPYC, Intel Xeon).", "optB88-vdW single point on a slab in our DFT code, with a search for lower electronic states, 2 runs (140 to 152 atoms): 108 to 156 s each on 16 vCPUs (AMD EPYC).", "RPBE single point on a slab in our DFT code, with a search for lower electronic states, 2 runs (140 to 152 atoms): 78 to 136 s each on 16 vCPUs (AMD EPYC).", "rev-vdW-DF2 force constants of an adsorbate by finite differences in our DFT code, 2 runs (152 atoms): 1,241 to 1,701 s each on 16 vCPUs (AMD EPYC, Intel Xeon)."]}